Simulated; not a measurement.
{"formula": "Fe4AgAl5", "space_group": "P4/mmm", "property": "magnetocrystalline anisotropy and orbital moments", "method": {"name": "r²SCAN with spin–orbit coupling, in the projected form, by second variation, summed by tetrahedra", "program": "dft", "known_error": "On 20 ferromagnetic metals in our tests, given their measured structures and orders, it had the measured easy direction for 16 and the anisotropy constant within a factor of two for 10, but another order can reverse its sign. r²SCAN has no unique form for spins that can tilt. On 60 random magnets with small cells, in the DFT code but with smearing, older PAW data and coarser k-meshes, the spin–orbit part in its multicollinear form, which we trust less, differed from the projected form's by a median of 21%, and had the other sign for 6. In the projected form, second variation came within 10% of self-consistent runs for 56 of the 58 of those that had both."}, "notes": ["These values belong to the calculated collinear order, which may well not be the real one, and another order would have others.", "The anisotropy is for 0 K, and includes the dipolar energy. We haven't tested the orbital moments against measurements.", "The remaining notes are on the crystal's structure and ground state.", "r²SCAN puts the magnetic metals Cr, Fe and Co too low in energy beside many of their compounds, so one that has been made can seem unstable, most of all where that element is among its competing phases.", "r²SCAN can give a metal moments that are too large, or that the real one lacks, and can choose the wrong order."], "values": {"anisotropy_constant_MJ_per_m3": 0.31, "anisotropy_energy_meV_per_magnetic_atom": 0.062, "easy_axis": "c", "direction_is_clear_of_the_k_point_error": true, "orbital_moments_μB": {"spins along c": {"Fe1": 0.042, "Fe2": 0.049, "Ag": 0.002}, "spins along a": {"Fe1": 0.041, "Fe2": 0.056, "Ag": 0.004}}}, "structure": {"cell": {"a": 2.981, "c": 14.634}, "sites": [["Fe", "2g", 0, 0, 0.2142], ["Fe", "2g", 0, 0, 0.4102], ["Ag", "1a", 0, 0, 0], ["Al", "1d", 0.5, 0.5, 0.5], ["Al", "2h", 0.5, 0.5, 0.1246], ["Al", "2h", 0.5, 0.5, 0.3095]], "relaxed_in": "r²SCAN", "starting_structure": "a calculated one from the Alexandria database"}, "ground_state": {"method": "r²SCAN", "program": "dft", "energy_above_hull_meV_per_atom": 58, "magnetic_order": "antiferromagnetic"}, "notes_on_the_results": {"notes": ["In the calculated order, spins are parallel out to 2.87 Å, and opposed in all of the Fe1–Fe1 pairs at 2.98 Å and in all of the Fe2–Fe2 pairs at 2.98 Å. An element's sites are numbered as they come in the structure. The real crystal's pattern can be another.", "Spin–orbit coupling is added to the collinear state by second variation. In r²SCAN the spin moments within atomic spheres are Fe1 ±1.70, Fe2 ±2.13 μB.", "The easy axis is c. Spins at right angles to it, along a, cost 0.062 meV per magnetic atom more, so K = 0.306 MJ/m³, to within about 0.009 from the k-points and how they are summed.", "In meV per magnetic atom, the energy along a less that along c is made of +0.0354 from spin–orbit coupling in second variation with smearing, −0.0001 from removing the smearing and +0.0268 from the dipolar fields between the atoms (without a sample's shape). Half the change in each element's spin–orbit energy is Fe +0.0255, Ag +0.0050, Al +0.0028. That splits what two elements cause together equally between them, and would add up to the first part if second order were exact.", "Orbital moments are means over a site's atoms, projected on orthogonalised (Löwdin) atomic orbitals, in second variation, and positive where parallel to the atom's spin.", "The dipolar part is summed over the spin density of the run without spin–orbit coupling. It leaves out each atom's field on itself, taking an atom to be all the points that lie nearest to it. With touching spheres as the atoms, it would be +0.0240 meV per magnetic atom, in place of +0.0268.", "In its projected form, r²SCAN sees the spin density only along the direction that is being tested, so a tilt of the spins away from that direction has no exchange field.", "The finest k-mesh has 1,944 points. The directions' energies are summed on it by tetrahedra, which have no smearing but converge more slowly with the k-mesh. The density, the spin and orbital moments and the elements' shares have a Gaussian smearing of 0.1 eV. The PAW data and the cutoff, of 561 eV, are the defaults of the DFT code."]}, "run_times": {"this_property": ["r²SCAN single point (20 atoms, 243 k-points, spin-polarised): 56 s on 4 vCPUs (Intel Xeon).", "NumPy and SciPy, dipolar sum over the spin density: 17 s on 4 vCPUs (Intel Xeon).", "r²SCAN single point with force-theorem magnetic anisotropy, continued from the converged state (20 atoms, 243 k-points, 1,944-point k-mesh for the non-self-consistent bands, spin-polarised): 16 min on 4 vCPUs (Intel Xeon).", "Together these used 69 vCPU-minutes."]}}